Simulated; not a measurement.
{"formula": "La3Au4Zn4", "space_group": "Immm", "property": "surface energy and work function", "of": {"face": "(1 0 0)", "termination": "La3Au4Zn4, with La3Au4Zn4 at 2.20 Å beneath it as cut"}, "method": {"name": "r²SCAN on a slab", "program": "dft", "known_error": "In our r²SCAN tests, work functions were 0.2 eV too low on average and up to 0.7 (37 faces of 16 crystals), and five elements' mean surface energies within 21% of measurement; compounds' are untested."}, "notes": ["The surface stress is rough: in our test on one face of a metal, it went from 0.8 to 1.9 N/m with the mesh and the thickness.", "The cut breaks 14.8 La–Au (3.13 to 3.28 Å), 14.8 La–Zn (3.23 to 3.62 Å) and 7.4 Au–Zn (2.67 Å) bonds per nm², for the two new faces together.", "The slab is bare and stoichiometric. A learned potential (PET-OMat) chose its cut and starting positions, from which r²SCAN relaxed it. A reconstruction may have been missed, and no other thickness was tried.", "The values leave out spin–orbit coupling."], "values": {"surface_energy_J_per_m2": 1.12, "work_function_eV": 3.54, "tensile_surface_stress_averaged_over_directions_N_per_m": 0.7, "outer_atoms_move_out_from_slab_middle_A": {"Zn": 0.0, "La": {"least": -0.27, "greatest": -0.09}, "Au": {"least": -0.16, "greatest": -0.02}}}, "structure": {"cell": {"a": 4.405, "b": 7.321, "c": 14.788}, "sites": [["La", "2a", 0, 0, 0], ["La", "4j", 0.5, 0, 0.3672], ["Au", "4h", 0, 0.197, 0.5], ["Au", "4i", 0, 0, 0.2158], ["Zn", "8l", 0, 0.314, 0.3294]], "relaxed_in": "r²SCAN", "starting_structure": "a calculated one from the Alexandria database", "slab": {"atoms": 55, "thickness_A": 11.0, "surface_cell": {"a": 7.32, "b": 14.79, "gamma": 90.0}}}, "ground_state": {"method": "r²SCAN", "program": "dft", "energy_above_hull_meV_per_atom": 4, "magnetic_order": "none"}, "run_times": {"this_property": ["The learned potential PET-OMat, first guess at the structure, which DFT may not use (11 atoms): 11 s on 4 vCPUs (AMD EPYC).", "The learned potential PET-OMat, screening and relaxations of candidate slabs, 4 runs (at most 112 atoms): from 33 s (1 face) to 5.3 min (13 faces) on 16 vCPUs, summing to 7.2 min.", "r²SCAN relaxation in a fixed cell, 4 runs (cell with vacuum): from 22 s (22 atoms, 45 k-points, 4 steps) to 1.7 min (55 atoms, 15 k-points, 5 steps) on 16 vCPUs (Intel Xeon), summing to 3.7 min.", "r²SCAN single point, 7 runs: from 43 s (22 atoms, 104 k-points, cell with vacuum) to 95 s (55 atoms, 32 k-points, cell with vacuum) on 16 vCPUs (Intel Xeon), summing to 7.2 min.", "Together these used 4.8 vCPU-hours.", "These runs were for 4 cuts of its faces together."]}}